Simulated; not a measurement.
{"material": "amorphous SiO₂/largely crystalline HfO₂ with an oxide layer of 50% Be and 50% Ho, at 10.9×10¹⁴ cations/cm²", "family": "thinner and thicker dipole layers between amorphous silica and largely crystalline hafnia", "design": {"dopant": "Ho", "codopant": "Be", "share": 50, "cations": 12}, "added_cations_1e14_per_cm2": {"Be": 5.44, "Ho": 5.44}, "method": "Learned potentials made this structure. NEP89 quenched the two films, and PET-MAD relaxed them, and then, with every mass set to 25 u, melted the middle of the stack at 5000 K, held it at 3200 K for 4.5 ps, cooled it to 1400 K in 9 ps and then to 100 K, and relaxed it. r²SCAN in our DFT code at 500 eV (PAW, Γ point, dipole correction) then relaxed it for up to 12 steps, towards 0.12 eV/Å. Atoms tagged 0 stayed where the potentials put them, and those tagged 2 moved as one body. The undoped stacks' and crystalline oxides' values were calculated beforehand in our DFT code, with the same PAW files. A threshold shift is the vacuum step of a blank, which is the same stack with a layer of HfO₂, less this stack's. The learned potential is poor for open 4f shells, so it melted Y in place of Ho, and only the DFT relaxation tells the two apart. There Ho is trivalent, with its 4f electrons held in the core, so their levels are left out of the gap. The blank's layer has as many cations as this one. What HSE06 adds to the blank is taken from a blank with eight. No cell was tested for whether bonds still join the silica to the hafnia.", "check_against_measurements": "At this dose the method failed its check. With La, Al and Y, mean shifts from the blank were 0.37 V off, where predicting no shift gives 0.29, though the three came out in the measured order. From the stack with no layer, which wasn't the check's zero, they were 0.20 V off. The measured values were interpolated or scaled from other doses, and the other elements and quantities are unchecked at this one. No measured shift was compared for Be. No measured shift was compared for Ho.", "limits": "There is no silicon channel, gate metal or fixed charge, and the layer was put at the interface by hand. The potentials have no explicit long-range electrostatics. PET-MAD's energies favour large dipoles more than r²SCAN's do, so it probably exaggerates differences between layers. The slab's free faces can set its gap. The melt's height is fixed by an assumed volume for each oxide, which the added thickness mostly repeats.", "note": "This is one small glass. Its step scatters from glass to glass by 0.6 to 1.2 V, depending on the layer, so only the mean of many is a prediction. A state's shares are as our DFT code divides it among the atoms, and another division would give other shares.", "caution": "Some of these results are doubtful; see the notes after them.", "zero_of_the_shifts": "The blank only adds HfO₂ to HfO₂, which should shift nothing, yet its vacuum step lies 0.41 ± 0.05 V from that of the stack with no layer, for an unknown cause. So the zero of these shifts is unsure by about that much, and those from the blank were mostly more negative than the measured ones. This layer's mean shift is negative from the blank and positive from the stack with no layer, so the calculation doesn't show which way it moves a threshold.", "threshold_shift_of_all_cells_V": {"mean": -0.375, "standard_error": 0.075, "cells": 128, "mean_from_the_stack_with_no_layer": 0.035}, "r2SCAN": {"vacuum_step_hafnia_less_silica_eV": -1.589, "slab_gap_eV": 3.418, "highest_filled_state_shares": {"O": 0.94, "Si": 0.0, "Hf": 0.02, "Ho": 0.01, "Be": 0.02}, "lowest_empty_state_shares": {"O": 0.39, "Si": 0.0, "Hf": 0.59, "Ho": 0.01, "Be": 0.0}, "threshold_shift_V": 0.152, "largest_force_left_eV_per_angstrom": 0.087, "dopants": {"Be": {"effective_coordination_number": 2.88, "oxygen_bond_angstrom": 1.547, "share_of_its_oxygens_on_Si": 0.47, "share_of_its_oxygens_on_Hf": 0.59}, "Ho": {"effective_coordination_number": 4.86, "oxygen_bond_angstrom": 2.204, "share_of_its_oxygens_on_Si": 0.28, "share_of_its_oxygens_on_Hf": 0.72}}, "Si_O_Si_bridges": 41, "oxygens_on_one_Si": 14, "O_O_bonds": 0}, "structure_from_the_learned_potentials": {"cell_angstrom": [10.5, 10.5, 29.0], "elements": "O O O O Si O Si O O O O O Si O O Si Si Si O Si Si O O O Si O Si O O Si O O O Si O O O O O Si Si O O Si O O O O O Si Si O O O O O O Si Si O Si O O O Si Si O O Si O O Si O Hf Hf O O O O O O O O O O O O Hf O O Hf Hf O O O Hf Hf O O Hf O Hf Hf O Hf Hf Hf Hf O O Hf O Hf O O O O O O O O O O Hf O O O O Hf Hf Hf Hf O O O O Hf O Hf O O Hf O O O O O Ho Ho Be Ho O Be O O Be Be Be O Ho O Be O O Ho O O O O O Ho", "tags": "010011110010000101000110111100010010000011101100100010111111000110101101212112222211122112221222111211121121112222121111211121222112122222212111111111111111111111111111111", "positions_angstrom": [[7.958, 3.794, 7.438], [6.18, 8.51, 9.778], [5.118, 6.359, 5.138], [9.864, 5.05, 5.887], [2.894, 9.73, 9.324], [1.145, 3.013, 9.817], [4.32, 3.91, 10.126], [5.858, 3.803, 12.63], [9.252, 0.925, 7.589], [0.346, 1.408, 5.456], [6.686, 2.119, 14.12], [6.62, 9.999, 7.452], [1.799, 3.466, 8.4], [5.679, 4.941, 7.226], [5.818, 0.955, 5.278], [0.233, 9.592, 15.518], [1.825, 1.175, 6.134], [5.886, 7.507, 13.558], [1.164, 7.209, 6.344], [4.845, 2.131, 5.829], [5.746, 4.946, 5.594], [5.854, 3.703, 9.499], [7.781, 9.272, 11.64], [1.703, 10.051, 6.139], [2.11, 1.953, 10.634], [1.908, 7.108, 12.368], [9.643, 5.482, 14.085], [6.365, 1.136, 11.768], [5.318, 7.782, 7.467], [0.31, 5.913, 6.918], [3.46, 8.271, 5.793], [3.466, 2.756, 11.086], [8.858, 8.914, 8.618], [5.643, 9.071, 8.4], [2.677, 8.864, 10.663], [2.117, 8.838, 8.218], [7.311, 4.863, 5.129], [4.976, 3.59, 5.077], [1.847, 2.175, 7.422], [2.095, 8.552, 6.619], [9.506, 7.521, 9.217], [0.502, 9.341, 12.06], [7.834, 0.604, 9.742], [9.296, 1.217, 5.959], [9.303, 7.044, 13.926], [3.319, 3.944, 8.831], [4.357, 10.012, 8.718], [9.771, 6.56, 7.944], [8.319, 7.006, 10.209], [6.4, 3.652, 7.91], [5.002, 7.804, 5.867], [8.697, 2.614, 5.383], [0.361, 7.589, 10.11], [8.28, 0.032, 5.41], [10.346, 0.152, 9.909], [6.402, 7.15, 12.011], [4.268, 5.161, 11.186], [9.069, 0.015, 8.893], [7.2, 7.969, 10.883], [9.273, 9.552, 14.81], [6.719, 10.214, 5.814], [3.318, 1.574, 5.556], [5.481, 2.404, 7.339], [1.202, 1.384, 11.866], [0.008, 0.294, 11.533], [8.514, 4.124, 5.941], [2.454, 0.741, 9.653], [6.064, 8.851, 5.19], [7.669, 0.388, 11.349], [4.683, 8.57, 13.646], [1.253, 4.799, 7.651], [1.341, 8.145, 11.288], [6.29, 2.435, 22.099], [6.468, 0.582, 18.518], [7.754, 2.432, 23.492], [2.112, 1.573, 17.07], [10.033, 4.311, 20.243], [1.036, 5.935, 22.102], [1.037, 9.439, 22.099], [1.039, 2.438, 22.109], [9.012, 9.448, 21.901], [3.8, 7.689, 23.858], [4.375, 0.53, 15.512], [5.024, 4.039, 15.889], [2.851, 5.961, 14.678], [6.607, 4.18, 23.921], [3.764, 9.449, 21.902], [6.515, 3.918, 17.554], [5.517, 5.928, 13.813], [3.799, 4.187, 23.869], [5.176, 7.683, 22.392], [7.759, 5.932, 23.491], [5.119, 5.662, 18.045], [1.362, 7.688, 23.911], [9.015, 2.436, 21.91], [5.17, 0.685, 22.391], [5.972, 6.082, 19.758], [2.602, 1.039, 19.678], [4.056, 7.852, 16.12], [10.421, 0.688, 22.394], [2.448, 3.937, 19.778], [3.691, 5.786, 16.511], [5.357, 9.432, 15.942], [6.612, 7.683, 23.917], [6.716, 4.143, 14.564], [3.671, 2.34, 16.081], [7.759, 9.436, 23.488], [3.847, 2.589, 19.756], [10.307, 0.896, 20.223], [10.261, 2.395, 18.067], [2.509, 5.935, 23.488], [6.286, 9.434, 22.102], [2.507, 2.436, 23.496], [9.046, 4.187, 23.865], [5.15, 0.78, 20.235], [1.355, 0.685, 23.92], [7.418, 2.404, 18.855], [7.655, 7.496, 20.181], [7.584, 5.01, 19.037], [7.31, 5.464, 16.308], [9.046, 0.684, 23.866], [4.72, 7.57, 20.267], [5.189, 4.277, 20.324], [9.127, 6.137, 19.72], [6.604, 0.685, 23.917], [10.492, 9.963, 17.106], [3.797, 0.688, 23.865], [1.358, 4.189, 23.923], [10.424, 7.688, 22.389], [9.201, 2.512, 19.728], [0.716, 7.864, 17.823], [10.423, 4.184, 22.397], [1.74, 9.259, 18.809], [9.014, 5.938, 21.905], [9.051, 7.689, 23.858], [3.766, 5.933, 21.905], [2.508, 9.44, 23.486], [3.764, 2.44, 21.91], [5.171, 4.181, 22.396], [2.23, 6.587, 17.929], [6.288, 5.931, 22.106], [1.006, 0.719, 18.49], [7.02, 0.039, 16.6], [7.76, 10.153, 19.568], [2.626, 4.13, 16.803], [0.312, 7.257, 20.03], [9.088, 0.84, 12.121], [2.65, 8.139, 14.309], [2.413, 4.876, 12.943], [6.196, 2.309, 12.694], [0.647, 3.407, 16.251], [0.421, 4.857, 13.339], [5.422, 5.205, 12.3], [7.625, 2.998, 16.234], [10.378, 1.794, 15.014], [7.979, 9.046, 20.526], [8.767, 5.837, 16.59], [8.529, 8.238, 14.388], [5.06, 9.668, 17.958], [3.73, 9.573, 19.641], [8.368, 4.602, 13.662], [1.282, 1.379, 14.509], [6.947, 8.238, 14.583], [4.923, 2.409, 17.97], [2.367, 5.933, 20.047], [0.878, 8.082, 15.784], [1.434, 10.282, 14.654], [9.908, 5.208, 15.722], [2.34, 2.585, 14.528], [9.46, 6.704, 17.782], [8.28, 1.182, 15.17]]}, "structure_after_r2SCAN": {"cell_angstrom": [10.5, 10.5, 29.0], "elements": "O O O O Si O Si O O O O O Si O O Si Si Si O Si Si O O O Si O Si O O Si O O O Si O O O O O Si Si O O Si O O O O O Si Si O O O O O O Si Si O Si O O O Si Si O O Si O O Si O Hf Hf O O O O O O O O O O O O Hf O O Hf Hf O O O Hf Hf O O Hf O Hf Hf O Hf Hf Hf Hf O O Hf O Hf O O O O O O O O O O Hf O O O O Hf Hf Hf Hf O O O O Hf O Hf O O Hf O O O O O Ho Ho Be Ho O Be O O Be Be Be O Ho O Be O O Ho O O O O O Ho", "tags": "010011110010000101000110111100010010000011101100100010111111000110101101212112222211122112221222111211121121112222121111211121222112122222212111111111111111111111111111111", "positions_angstrom": [[7.958, 3.794, 7.438], [6.16, 8.486, 9.781], [5.118, 6.359, 5.138], [9.864, 5.05, 5.887], [2.897, 9.705, 9.335], [1.127, 2.999, 9.801], [4.326, 3.805, 10.124], [5.587, 3.348, 12.852], [9.252, 0.925, 7.589], [0.346, 1.408, 5.456], [6.849, 1.705, 14.073], [6.62, 9.999, 7.452], [1.799, 3.466, 8.4], [5.679, 4.941, 7.226], [5.818, 0.955, 5.278], [0.229, 9.123, 15.596], [1.825, 1.175, 6.134], [5.935, 7.216, 13.557], [1.164, 7.209, 6.344], [4.845, 2.131, 5.829], [5.746, 4.946, 5.594], [5.86, 3.65, 9.496], [7.887, 9.188, 11.554], [1.703, 10.051, 6.139], [2.054, 1.901, 10.612], [1.863, 7.065, 12.374], [9.644, 5.073, 14.028], [6.236, 0.856, 11.735], [5.318, 7.782, 7.467], [0.31, 5.913, 6.918], [3.46, 8.271, 5.793], [3.436, 2.666, 11.037], [8.858, 8.914, 8.618], [5.643, 9.071, 8.4], [2.666, 8.829, 10.673], [2.117, 8.838, 8.218], [7.311, 4.863, 5.129], [4.976, 3.59, 5.077], [1.847, 2.175, 7.422], [2.095, 8.552, 6.619], [9.493, 7.514, 9.215], [0.467, 9.332, 12.066], [7.807, 0.604, 9.732], [9.296, 1.217, 5.959], [9.291, 6.637, 13.98], [3.316, 3.951, 8.846], [4.357, 10.012, 8.718], [9.771, 6.56, 7.944], [8.292, 6.943, 10.147], [6.4, 3.652, 7.91], [5.002, 7.804, 5.867], [8.697, 2.614, 5.383], [0.344, 7.577, 10.124], [8.28, 0.032, 5.41], [10.321, 0.144, 9.904], [6.444, 7.109, 12.013], [4.338, 4.99, 11.259], [9.047, 0.015, 8.893], [7.197, 7.905, 10.86], [9.291, 9.128, 14.862], [6.719, 10.214, 5.814], [3.318, 1.574, 5.556], [5.481, 2.404, 7.339], [1.153, 1.354, 11.845], [-0.044, 0.277, 11.528], [8.514, 4.124, 5.941], [2.397, 0.698, 9.621], [6.064, 8.851, 5.19], [7.642, 0.295, 11.326], [4.699, 8.235, 13.75], [1.253, 4.799, 7.651], [1.313, 8.15, 11.306], [6.254, 1.988, 22.12], [6.454, 0.148, 18.568], [7.719, 1.985, 23.513], [2.171, 1.168, 17.204], [10.009, 3.861, 20.274], [1.001, 5.488, 22.123], [1.001, 8.992, 22.12], [1.004, 1.991, 22.13], [8.977, 9.001, 21.922], [3.765, 7.242, 23.879], [4.416, 0.124, 15.535], [5.048, 3.632, 15.909], [2.893, 5.63, 14.602], [6.571, 3.733, 23.942], [3.728, 9.002, 21.923], [6.514, 3.469, 17.597], [5.645, 5.62, 13.773], [3.763, 3.74, 23.89], [5.141, 7.236, 22.413], [7.724, 5.485, 23.512], [5.124, 5.235, 18.045], [1.326, 7.24, 23.932], [8.979, 1.989, 21.93], [5.135, 0.238, 22.412], [5.943, 5.645, 19.769], [2.585, 0.563, 19.777], [4.061, 7.435, 16.175], [10.385, 0.241, 22.415], [2.418, 3.498, 19.782], [3.713, 5.355, 16.485], [5.385, 9.026, 15.984], [6.576, 7.236, 23.938], [6.774, 3.71, 14.606], [3.677, 1.926, 16.109], [7.724, 8.99, 23.509], [3.802, 2.133, 19.771], [10.291, 0.442, 20.251], [10.269, 1.951, 18.095], [2.473, 5.488, 23.509], [6.251, 8.987, 22.123], [2.472, 1.989, 23.517], [9.011, 3.74, 23.886], [5.133, 0.336, 20.264], [1.319, 0.238, 23.941], [7.416, 1.963, 18.888], [7.657, 7.052, 20.196], [7.556, 4.564, 19.086], [7.367, 4.994, 16.336], [9.01, 0.237, 23.887], [4.689, 7.124, 20.289], [5.144, 3.84, 20.34], [9.113, 5.672, 19.728], [6.568, 0.238, 23.938], [10.485, 9.504, 17.174], [3.761, 0.241, 23.886], [1.323, 3.742, 23.944], [10.388, 7.241, 22.41], [9.204, 2.059, 19.743], [0.745, 7.389, 17.883], [10.387, 3.737, 22.418], [1.764, 8.803, 18.845], [8.978, 5.491, 21.926], [9.015, 7.242, 23.879], [3.731, 5.486, 21.926], [2.472, 8.993, 23.507], [3.728, 1.993, 21.931], [5.136, 3.734, 22.417], [2.264, 6.137, 17.97], [6.252, 5.484, 22.127], [1.019, 0.262, 18.546], [7.029, -0.39, 16.656], [7.744, 9.706, 19.603], [2.617, 3.74, 16.76], [0.302, 6.799, 20.046], [9.031, 0.801, 12.115], [2.693, 7.832, 14.426], [2.353, 4.916, 12.736], [6.073, 1.902, 12.79], [0.67, 2.919, 16.281], [0.411, 4.573, 13.178], [5.333, 4.765, 12.468], [7.621, 2.54, 16.275], [10.371, 1.291, 15.105], [7.978, 8.589, 20.548], [8.843, 5.34, 16.559], [8.541, 7.832, 14.45], [5.04, 9.252, 17.992], [3.729, 9.122, 19.674], [8.348, 4.216, 13.596], [1.277, 0.875, 14.622], [6.97, 7.895, 14.644], [4.922, 1.988, 18.011], [2.361, 5.486, 20.078], [0.883, 7.614, 15.848], [1.455, 9.802, 14.753], [9.942, 4.689, 15.64], [2.293, 2.044, 14.674], [9.52, 6.149, 17.784], [8.293, 0.728, 15.247]]}, "notes_on_the_results": {"known_limit": "Where our DFT code holds a lanthanide's 4f shell in the core, it uses pslibrary's PAW files with an added f projector. That projector was set by agreement with VASP, so a repeat in VASP isn't wholly independent. "}, "run_times": ["melt and quench of 2 cells with the learned potential PET-MAD, 64 runs (171 atoms): 2,297 to 5,352 s each on 4 vCPUs (AMD EPYC, Intel Xeon).", "r²SCAN relaxation in our DFT code, 128 runs (171 atoms): 134 to 730 s each on 16 vCPUs (AMD EPYC, Intel Xeon).", "HSE06 single point in our DFT code, 4 runs (171 atoms): 404 to 484 s each on 16 vCPUs (AMD EPYC)."]}